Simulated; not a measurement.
{"formula": "InSbS", "space_group": "Cm", "property": "phonon spectrum", "method": {"name": "harmonic phonons by finite displacements in r²SCAN+rVV10", "program": "The DFT code for the forces and phonopy 4.13 for the dynamical matrices, with our own scripts for the force constants, their interpolation and the sums", "known_error": "In our tests of r²SCAN on insulators without moments, the highest optical frequency at Γ, without any longitudinal shift, was typically 1.3% from the measured one (91 crystals) and the entropy at 298 K 1.2% (62), with nine in ten within about 6 and 4%, but one soft polar mode was 30% too low. Those tests had phonopy's usual interpolation, and not this one, which hasn't been tested against measurement. It's least sure for the softest sound waves, which it can make too stiff or too soft, and so for the displacements, above all in layers, chains or molecules."}, "notes": ["The force constants are from frozen waves at 6 distinct wavevectors, on a superlattice that is at least 8 Å across.", "The LO–TO splitting is from Born charges and ε∞ found by perturbation theory with r²SCAN.", "The optical frequencies at Γ are without the shift of the longitudinal modes.", "The sums over the modes are given whether or not the crystal survives to each temperature, and leave out anharmonicity and thermal expansion.", "An instability between the calculated wavevectors could be missed, as could a weak one to a uniform strain.", "The Debye temperature is that of a Debye spectrum with the same mean frequency, and can lie far from the usual one, which rests on the sound waves.", "Wavevectors q are in the reciprocal axes of the conventional cell.", "The values leave out spin–orbit coupling.", "The remaining notes are on the crystal's structure and ground state.", "Without spin–orbit coupling, a narrow gap in r²SCAN+rVV10 of a compound of Sb, Te, Hg or Tl can be too wide as well as too narrow."], "caution": "Some of these results are doubtful; see the notes after them.", "structure": {"cell": {"a": 12.817, "b": 4.022, "c": 7.246, "beta": 116.95}, "sites": [["In", "2a", 0, 0, 0], ["In", "2a", 0.2284, 0, 0.6379], ["Sb", "2a", 0.2304, 0, 0.0294], ["Sb", "2a", 0.8893, 0, 0.2636], ["S", "2a", 0.4455, 0, 0.7499], ["S", "2a", 0.6428, 0, 0.4222]], "relaxed_in": "r²SCAN+rVV10", "starting_structure": "a calculated one from the Alexandria database"}, "values": {"has_imaginary_modes": false, "highest_frequency_cm-1": 325, "optical_frequencies_at_gamma_cm-1": [48, 52, 62, 87, 103, 119, 157, 172, 175, 201, 231, 236, 266, 272, 296], "highest_longitudinal_frequency_at_gamma_cm-1": 322, "frequencies_at_zone_boundary_cm-1": {"q = (1, 0, 0)": [24, 36, 39, 47, 61, 74, 81, 99, 115, 154, 171, 184, 199, 233, 248, 267, 278, 295], "q = (0, 0, 1/2)": [32, 37, 48, 49, 52, 62, 86, 97, 114, 156, 172, 174, 203, 234, 253, 269, 292, 295], "q = (1, 0, 1/2)": [36, 39, 45, 47, 60, 68, 75, 103, 121, 149, 172, 185, 200, 231, 245, 271, 281, 296], "q = (1/2, 1/2, 0)": [43, 54, 58, 70, 78, 92, 100, 112, 122, 154, 174, 180, 190, 233, 260, 268, 270, 324], "q = (1/2, 1/2, 1/2)": [46, 48, 53, 67, 74, 94, 101, 118, 122, 155, 174, 181, 189, 232, 255, 267, 270, 318]}, "dispersion_cm-1": {"(ζ, 0, 0)": {"ζ = 0": [0, 0, 0, 49, 52, 62, 97, 108, 119, 157, 172, 178, 205, 231, 237, 266, 295, 296], "ζ = 1/4*": [13, 14, 26, 47, 52, 62, 94, 106, 119, 157, 172, 179, 204, 231, 238, 266, 293, 296], "ζ = 1/2*": [23, 25, 41, 50, 52, 61, 88, 103, 117, 156, 172, 181, 202, 232, 242, 265, 288, 296], "ζ = 3/4*": [27, 33, 38, 48, 61, 69, 82, 100, 116, 154, 171, 183, 200, 233, 246, 266, 281, 295], "ζ = 1": [24, 36, 39, 47, 61, 74, 81, 99, 115, 154, 171, 184, 199, 233, 248, 267, 278, 295]}, "(0, ζ, 0)": {"ζ = 0": [0, 0, 0, 48, 53, 63, 87, 103, 119, 157, 173, 175, 201, 236, 250, 266, 272, 322], "ζ = 1/4*": [34, 41, 45, 62, 75, 89, 93, 102, 115, 155, 174, 178, 194, 235, 256, 262, 270, 324], "ζ = 1/2*": [48, 52, 56, 67, 76, 96, 100, 116, 117, 155, 174, 180, 190, 233, 260, 268, 270, 324], "ζ = 3/4*": [35, 48, 64, 65, 72, 87, 92, 100, 115, 153, 175, 182, 192, 237, 248, 265, 273, 313], "ζ = 1": [24, 36, 39, 47, 61, 74, 81, 99, 115, 154, 171, 184, 199, 233, 248, 267, 278, 295]}, "(0, 0, ζ)": {"ζ = 0": [0, 0, 0, 49, 52, 62, 87, 104, 119, 157, 172, 175, 203, 231, 252, 269, 290, 296], "ζ = 1/8*": [13, 13, 18, 49, 52, 62, 87, 103, 118, 156, 172, 175, 203, 231, 252, 269, 290, 296], "ζ = 1/4*": [23, 24, 34, 49, 51, 62, 87, 100, 117, 156, 172, 175, 203, 232, 253, 269, 291, 296], "ζ = 3/8*": [30, 33, 46, 49, 50, 62, 87, 98, 115, 156, 172, 174, 203, 233, 253, 269, 291, 295], "ζ = 1/2": [32, 37, 48, 49, 52, 62, 86, 97, 114, 156, 172, 174, 203, 234, 253, 269, 292, 295]}}, "density_of_states": {"bin_width_cm-1": 20, "percent_of_modes": [0, 5, 15, 10, 10, 10, 1, 6, 8, 7, 1, 6, 6, 10, 2, 4, 1]}, "mean_frequency_cm-1": 150, "mean_frequency_by_element_cm-1": {"In": 114, "Sb": 122, "S": 214}, "debye_temperature_of_the_mean_frequency_K": 288, "widest_gap_cm-1": 26, "branch_groups": [{"branches": 9, "range_cm-1": [0, 124], "kinetic_energy_percent": {"In": 48, "Sb": 33, "S": 19}}, {"branches": 1, "range_cm-1": [149, 157], "kinetic_energy_percent": {"Sb": 56, "In": 37}}, {"branches": 3, "range_cm-1": [171, 205], "kinetic_energy_percent": {"Sb": 81, "In": 16}}, {"branches": 5, "range_cm-1": [231, 325], "kinetic_energy_percent": {"S": 83, "In": 17}}], "zero_point_energy_meV_per_atom": 27.9, "vibrational_free_energy_meV_per_atom": {"50 K": 27, "100 K": 21, "200 K": -3, "298 K": -38, "600 K": -189, "1000 K": -449}, "vibrational_entropy_J_per_K_mol_atoms": {"50 K": 6.7, "100 K": 15.9, "200 K": 29.7, "298 K": 38.8, "600 K": 55.7, "1000 K": 68.4}, "isochoric_heat_capacity_J_per_K_mol_atoms": {"50 K": 9.8, "100 K": 16.9, "200 K": 22.1, "298 K": 23.6, "600 K": 24.6, "1000 K": 24.8}, "isochoric_specific_heat_at_298_K_J_per_g_K": 0.263, "mean_on_site_force_constant_N_per_m": {"In": 124, "Sb": 134, "S": 101}, "rms_displacement_along_one_axis_at_298_K_Å": {"In": 0.121, "Sb": 0.114, "S": 0.125}, "rms_displacement_along_one_axis_at_0_K_Å": {"In": 0.044, "Sb": 0.041, "S": 0.058}, "rms_displacement_by_axis_at_298_K_Å": {"In": {"a": 0.122, "b": 0.11, "c": 0.132}, "Sb": {"a": 0.115, "b": 0.109, "c": 0.117}, "S": {"a": 0.145, "b": 0.105, "c": 0.133}}}, "ground_state": {"method": "r²SCAN+rVV10", "program": "dft", "energy_above_hull_meV_per_atom": 70, "magnetic_order": "none"}, "notes_on_the_results": {"notes": ["For the interpolation, each force constant, apart from the dipoles' part, which is summed by Ewald's method, is shared among its pair's periodic images, with weights that fall as the seventh power of their distance, and the shares are then adjusted to meet Born and Huang's conditions of rotational invariance and zero stress. That leaves the modes at the superlattice's own wavevectors as they were calculated.", "The zone's boundary is listed only where a wave doubles the cell. The softest mode there has 46% of its kinetic energy on In, 39% on Sb and 14% on S.", "The displacements are rough, since they rest on long waves that slide layers, chains or molecules past one another.", "The dispersion's lines are in the reciprocal axes of the conventional cell, and run from Γ up to the wave that doubles the primitive cell. A point with * is interpolated, which is least sure for the lowest branches, and can make a real mode imaginary, or an imaginary one real. At ζ = 0 the longitudinal modes have their shift for that direction. On a superlattice under 10 Å across, a low mode with * can be off by half or more, as one was in our test of HfVGe.", "The remaining notes are on the crystal's structure and ground state.", "The crystal lies 70 meV per atom above another structure of this formula, one from our own calculations in space group Pnma."]}, "run_times": {"this_property": ["r²SCAN+rVV10 single point, 25 runs (6 atoms, 192 k-points): 16 to 27 s each on 4 vCPUs (AMD EPYC), summing to 8.8 min.", "r²SCAN+rVV10 single point, 72 runs (12 atoms, 96 k-points): 10 to 20 s each on 16 vCPUs (AMD EPYC), summing to 18 min.", "r²SCAN DFPT permittivity and Born charges with their ground state (6 atoms, 160 k-points, further k-points of its own for the field's response): 52 s on 16 vCPUs (AMD EPYC).", "phonopy, phonon spectrum and thermal properties from given force constants (6 atoms): 2 s on 4 vCPUs (Intel Xeon).", "phonopy, phonon spectrum and thermal properties from given force constants (6 atoms): 9 s on 1 vCPU (Intel Xeon).", "phonopy, phonon density of states from given force constants (6 atoms): 4 s on 1 vCPU (Intel Xeon).", "phonopy, phonon dispersion from given force constants (6 atoms): 1 s on 1 vCPU (Intel Xeon).", "Together these used 5.7 vCPU-hours."]}}